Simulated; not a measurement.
{"formula": "Rb2UPuO6", "space_group": "Fm-3m", "property": "electric field gradients and quadrupole couplings", "method": {"name": "r²SCAN+U (U = 1 eV on uranium and 1 eV on Pu)", "program": "dft", "known_error": "In our tests on 74 crystals, none a known magnet or with a U, 83 quadrupole couplings lay typically 10% from the measured ones, but small ones can be far off, and in four salts with nearly degenerate d orbitals Fe's Mössbauer splittings were mostly 1.6 to 3 times too large."}, "notes": ["The gradients are for atoms at rest. Vzz is the tensor's principal value of largest size. A coupling is the size of eQVzz/h, for the isotope's tabulated quadrupole moment Q (Stone, IAEA, INDC(NDS)-0833, 2021).", "Spin–orbit coupling is left out, which can move the gradients at and beside U and Pu. In our tests it moved some heavy elements' by next to nothing, and Bi's in Bi₂Se₃ by over half.", "The gradients are those of the magnetic state, whose order, uneven filling of the orbitals or slight distortion can give a site a gradient or an asymmetry that the structure's symmetry forbids. Where it makes a site's atoms differ, the largest is given. An NQR line leaves out the hyperfine field of that order, which would split it.", "The remaining notes are on the crystal's structure and ground state.", "In our tests on UO₂, CeO₂ and CeF₃, the gap in r²SCAN+U was about 1 to 3 eV too narrow (against the measured gaps in Chen and Kaltsoyannis, J. Phys. Chem. C 126, 11426, 2022; Lukens et al., Chemical Science, 2023; and Itoh et al., Journal of Luminescence, 2009).", "With spin–orbit coupling a gap in r²SCAN+U is usually too narrow, so it needn't be nearer the real one than the gap without.", "r²SCAN+U can choose the wrong magnetic order, or give one to a crystal that really has none."], "caution": "The crystal's structure or ground state is in some doubt; see the notes after the results.", "structure": {"cell": {"a": 8.678}, "sites": [["Rb", "8c", 0.25, 0.25, 0.25], ["U", "4a", 0, 0, 0], ["Pu", "4b", 0.5, 0.5, 0.5], ["O", "24e", 0.2414, 0, 0]], "relaxed_in": "r²SCAN+U (U = 1 eV on uranium and 1 eV on Pu)", "starting_structure": "a calculated one from the Alexandria database"}, "values": {"sites": {"Rb": {"Vzz_1e21_V_per_m2": 0.108, "asymmetry": 0.0, "isotope": "87Rb", "quadrupole_coupling_size_MHz": 0.349, "highest_NQR_line_MHz": 0.175}, "U": {"Vzz_1e21_V_per_m2": null}, "Pu": {"Vzz_1e21_V_per_m2": null}, "O": {"Vzz_1e21_V_per_m2": 2.61, "asymmetry": 0.16, "Vzz_axis": "along its bonds to Pu and U", "isotope": "17O", "quadrupole_coupling_size_MHz": 1.61, "highest_NQR_line_MHz": 0.482}}}, "ground_state": {"method": "r²SCAN+U", "program": "dft", "energy_above_hull_meV_per_atom": 55, "magnetic_order": "ferromagnetic"}, "notes_on_the_results": {"notes": ["In 10²¹ V/m², Vzz comes out as +5.82 (asymmetry 0.00) at U and −20.7 (asymmetry 0.00) at Pu. That isn't given as a value, since the f shell may be partly filled, and this calculation can't be relied on for which of its orbitals are filled.", "By Löwdin's projections, O's p orbital along the axis of Vzz holds 1.53 electrons, and the two across it 1.66 each on average. These counts move charge from anions to cations, so they compare only between sites with like neighbours, and to about 0.03 electron. In our tests an imbalance of under 0.2 electron followed the gradient poorly.", "The remaining notes are on the crystal's structure and ground state.", "The ground state's moments on plutonium are the spins alone, without the orbital moments that spin–orbit coupling brings. The real moments on plutonium, and their order, may be quite different, or they may vanish.", "An order of the f orbitals strains the crystal by up to 0.5% and shifts atoms by up to 0.01 Å, which is averaged out in the structure that is given.", "The electrons with a U may settle in several states, and this is the lowest that a search found in this cell."]}, "run_times": {"this_property": ["r²SCAN+U single point with electric field gradients (10 atoms, 8×8×8 k-mesh, spin-polarised): 47 s on 16 vCPUs (Intel Xeon).", "r²SCAN+U single point (10 atoms, 8×8×8 k-mesh, spin-polarised): 32 s on 16 vCPUs (Intel Xeon).", "Together these used 21 vCPU-minutes."]}}